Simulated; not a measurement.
{"formula": "Dy3TaO7", "space_group": "C222_1", "property": "phonon spectrum", "method": {"name": "harmonic phonons by finite displacements in r²SCAN", "program": "Our DFT code for the forces and phonopy 4.13 for the interpolation, with our own scripts for the force constants and sums", "known_error": "In our tests of r²SCAN on insulators without moments, the highest optical frequency at Γ, without any longitudinal shift, was typically 1.3% from the measured one (91 crystals) and the entropy at 298 K 1.2% (62), with nine in ten within about 6 and 4%, but one soft polar mode was 30% too low."}, "notes": ["The force constants are from frozen waves at 6 distinct wavevectors, on a superlattice that is at least 12 Å across.", "The LO–TO splitting is from Born charges and ε∞ found by perturbation theory in our DFT code with r²SCAN.", "The optical frequencies at Γ are without the shift of the longitudinal modes.", "The sums over the modes are given whether or not the crystal survives to each temperature, and leave out anharmonicity and thermal expansion.", "The sums also lack the part of the 4f electrons that are held in the core.", "An instability between the calculated wavevectors could be missed, as could a weak one to a uniform strain.", "The Debye temperature is that of a Debye spectrum with the same mean frequency, and can lie far from the usual one, which rests on the sound waves.", "The dispersion's lines are in the reciprocal axes of the conventional cell, and run from Γ up to the wave that doubles the primitive cell. A point with * is interpolated, which is least sure for the lowest branches, and can make a real mode imaginary. At ζ = 0 the longitudinal modes have their shift for that direction.", "Wavevectors q are in the reciprocal axes of the conventional cell. After ≡ comes the shortest equivalent one.", "Our tests of these vibrations against measurement had no crystal with a partly filled 4f shell in the core.", "The values leave out spin–orbit coupling.", "The remaining notes are on the crystal's structure and ground state.", "Dy is calculated as trivalent, with its 4f electrons held in the core, so their moment and levels are left out. Its PAW file is pslibrary's, regenerated with an added f projector that was set by agreement with VASP.", "The gap in r²SCAN is usually too narrow, but the 4f levels that are left out, above all Pr's and Tb's, can really lie inside a wide gap, and make the real one narrower still.", "The ground state's values with spin–orbit coupling are our DFT code's without it, plus the changes that VASP finds in r²SCAN, since our DFT code can't add it with our PAW files that hold 4f electrons in the core."], "values": {"has_imaginary_modes": false, "highest_frequency_cm-1": 893, "optical_frequencies_at_gamma_cm-1": [72, 81, 83, 86, 92, 94, 102, 120, 124, 124, 129, 134, 138, 150, 158, 162, 166, 175, 177, 180, 197, 202, 227, 240, 251, 260, 277, 287, 289, 291, 305, 307, 310, 315, 318, 332, 344, 361, 366, 381, 384, 399, 402, 408, 427, 434, 453, 470, 475, 488, 494, 514, 522, 542, 564, 580, 617, 664, 673, 685, 716, 795, 892], "highest_longitudinal_frequency_at_gamma_cm-1": 893, "frequencies_at_zone_boundary_cm-1": {"q = (1, 0, 0) ≡ (0, 1, 0)": [21, 81, 85, 86, 87, 90, 92, 95, 98, 100, 106, 111, 113, 124, 131, 133, 133, 150, 153, 176, 178, 186, 188, 201, 212, 218, 237, 249, 271, 285, 290, 295, 303, 307, 312, 324, 341, 346, 347, 347, 350, 362, 375, 384, 387, 391, 419, 442, 444, 452, 488, 488, 502, 516, 540, 550, 572, 579, 608, 639, 656, 684, 716, 729, 798, 888], "q = (1/2, 1/2, 0)": [43, 52, 66, 67, 71, 81, 83, 101, 105, 111, 111, 115, 120, 123, 132, 143, 154, 157, 162, 163, 174, 182, 187, 192, 209, 220, 252, 257, 269, 271, 280, 289, 296, 314, 317, 319, 333, 334, 344, 351, 360, 368, 373, 385, 398, 424, 427, 432, 435, 457, 460, 492, 501, 509, 525, 548, 560, 598, 604, 619, 672, 677, 707, 738, 796, 890], "q = (1/2, 1/2, 1/2)": [51, 51, 73, 73, 85, 85, 100, 100, 108, 108, 115, 115, 131, 131, 138, 138, 161, 161, 172, 172, 177, 177, 185, 185, 193, 193, 249, 249, 270, 270, 287, 287, 308, 308, 318, 318, 330, 330, 353, 353, 363, 363, 386, 386, 408, 408, 429, 429, 446, 446, 471, 471, 498, 498, 533, 533, 589, 589, 623, 623, 686, 686, 701, 701, 854, 854], "q = (0, 0, 1/2)": [64, 64, 72, 72, 83, 83, 99, 99, 113, 113, 118, 118, 120, 120, 146, 146, 153, 153, 160, 160, 169, 169, 187, 187, 206, 206, 244, 244, 274, 274, 297, 297, 310, 310, 321, 321, 330, 330, 347, 347, 368, 368, 384, 384, 415, 415, 430, 430, 444, 444, 468, 468, 497, 497, 529, 529, 580, 580, 595, 595, 695, 695, 704, 704, 857, 857], "q = (1, 0, 1/2) ≡ (0, 1, 1/2)": [65, 65, 87, 87, 93, 93, 96, 96, 102, 102, 108, 108, 123, 123, 137, 137, 146, 146, 179, 179, 182, 182, 190, 190, 199, 199, 239, 239, 264, 264, 307, 307, 308, 308, 315, 315, 333, 333, 339, 339, 360, 360, 391, 391, 399, 399, 437, 437, 444, 444, 473, 473, 505, 505, 538, 538, 589, 589, 641, 641, 676, 676, 696, 696, 854, 854]}, "dispersion_cm-1": {"(ζ, 0, 0)": {"ζ = 0": [0, 0, 0, 72, 81, 83, 86, 92, 94, 102, 124, 124, 126, 129, 134, 138, 150, 158, 162, 173, 177, 180, 192, 197, 202, 227, 240, 251, 264, 277, 287, 289, 291, 305, 309, 310, 315, 331, 332, 361, 366, 381, 384, 398, 402, 408, 426, 427, 453, 470, 475, 475, 487, 509, 522, 542, 564, 575, 580, 657, 664, 673, 717, 727, 795, 893], "ζ = 1/2*": [35, 41, 60, 65, 76, 83, 93, 100, 105, 114, 116, 118, 125, 127, 131, 135, 146, 147, 155, 176, 177, 183, 190, 192, 210, 221, 248, 257, 274, 276, 281, 292, 298, 299, 312, 322, 332, 341, 349, 350, 356, 370, 377, 383, 397, 419, 424, 426, 439, 459, 463, 489, 503, 510, 523, 550, 559, 595, 601, 645, 654, 680, 717, 723, 796, 890], "ζ = 1": [21, 81, 85, 86, 87, 90, 92, 95, 98, 100, 106, 111, 113, 124, 131, 133, 133, 150, 153, 176, 178, 186, 188, 201, 212, 218, 237, 249, 271, 285, 290, 295, 303, 307, 312, 324, 341, 346, 347, 347, 350, 362, 375, 384, 387, 391, 419, 442, 444, 452, 488, 488, 502, 516, 540, 550, 572, 579, 608, 639, 656, 684, 716, 729, 798, 888]}, "(0, ζ, 0)": {"ζ = 0": [0, 0, 0, 72, 81, 83, 86, 92, 94, 102, 120, 124, 129, 130, 134, 138, 150, 158, 166, 167, 175, 177, 180, 200, 213, 229, 240, 251, 260, 277, 287, 289, 305, 307, 310, 315, 318, 332, 344, 352, 361, 366, 383, 399, 402, 406, 427, 434, 453, 470, 470, 487, 494, 514, 522, 527, 542, 564, 613, 617, 673, 685, 717, 739, 795, 892], "ζ = 1/2*": [34, 51, 65, 78, 88, 90, 94, 98, 104, 105, 110, 115, 118, 125, 127, 130, 138, 145, 158, 159, 176, 191, 195, 204, 214, 216, 240, 253, 260, 275, 286, 296, 306, 313, 316, 317, 330, 340, 346, 355, 357, 360, 373, 382, 393, 404, 435, 438, 440, 465, 480, 484, 496, 521, 529, 546, 548, 571, 610, 628, 667, 684, 717, 733, 798, 890], "ζ = 1": [21, 81, 85, 86, 87, 90, 92, 95, 98, 100, 106, 111, 113, 124, 131, 133, 133, 150, 153, 176, 178, 186, 188, 201, 212, 218, 237, 249, 271, 285, 290, 295, 303, 307, 312, 324, 341, 346, 347, 347, 350, 362, 375, 384, 387, 391, 419, 442, 444, 452, 488, 488, 502, 516, 540, 550, 572, 579, 608, 639, 656, 684, 716, 729, 798, 888]}, "(0, 0, ζ)": {"ζ = 0": [0, 0, 0, 72, 81, 83, 86, 94, 94, 103, 120, 124, 124, 130, 134, 139, 150, 159, 162, 166, 175, 177, 180, 197, 202, 227, 245, 260, 277, 279, 289, 291, 305, 307, 310, 315, 318, 332, 344, 355, 366, 381, 384, 399, 402, 408, 427, 433, 434, 453, 475, 480, 494, 501, 514, 542, 564, 580, 586, 617, 664, 685, 716, 744, 795, 892], "ζ = 1/4*": [36, 38, 65, 74, 83, 84, 90, 95, 104, 107, 118, 119, 122, 123, 137, 145, 151, 159, 160, 169, 169, 173, 189, 192, 196, 221, 240, 254, 274, 283, 291, 293, 305, 309, 316, 321, 325, 331, 340, 358, 359, 373, 384, 395, 403, 416, 426, 435, 439, 447, 471, 476, 495, 499, 518, 539, 570, 581, 588, 610, 675, 690, 710, 727, 819, 883], "ζ = 1/2": [64, 64, 72, 72, 83, 83, 99, 99, 113, 113, 118, 118, 120, 120, 146, 146, 153, 153, 160, 160, 169, 169, 187, 187, 206, 206, 244, 244, 274, 274, 297, 297, 310, 310, 321, 321, 330, 330, 347, 347, 368, 368, 384, 384, 415, 415, 430, 430, 444, 444, 468, 468, 497, 497, 529, 529, 580, 580, 595, 595, 695, 695, 704, 704, 857, 857]}}, "density_of_states": {"bin_width_cm-1": 50, "percent_of_modes": [2, 10, 14, 11, 4, 7, 11, 8, 7, 6, 5, 3, 3, 3, 3, 0, 1, 2]}, "mean_frequency_cm-1": 326, "mean_frequency_by_element_cm-1": {"Dy": 135, "Ta": 182, "O": 429}, "debye_temperature_of_the_mean_frequency_K": 626, "widest_gap_cm-1": 51, "branch_groups": [{"branches": 26, "range_cm-1": [0, 229], "kinetic_energy_percent": {"Dy": 66, "Ta": 19, "O": 15}}, {"branches": 38, "range_cm-1": [235, 744], "kinetic_energy_percent": {"O": 95}}, {"branches": 2, "range_cm-1": [795, 893], "kinetic_energy_percent": {"O": 99}}], "zero_point_energy_meV_per_atom": 60.7, "vibrational_free_energy_meV_per_atom": {"50 K": 60, "100 K": 58, "200 K": 47, "298 K": 28, "600 K": -68, "1000 K": -251}, "vibrational_entropy_J_per_K_mol_atoms": {"50 K": 2.0, "100 K": 6.4, "200 K": 15.2, "298 K": 22.4, "600 K": 37.6, "1000 K": 49.8}, "isochoric_heat_capacity_J_per_K_mol_atoms": {"50 K": 4.0, "100 K": 9.2, "200 K": 16.2, "298 K": 19.7, "600 K": 23.3, "1000 K": 24.3}, "isochoric_specific_heat_at_298_K_J_per_g_K": 0.278, "mean_on_site_force_constant_N_per_m": {"Dy": 223, "Ta": 509, "O": 204}, "rms_displacement_along_one_axis_at_298_K_Å": {"Dy": 0.069, "Ta": 0.058, "O": 0.088}, "rms_displacement_along_one_axis_at_0_K_Å": {"Dy": 0.031, "Ta": 0.027, "O": 0.057}, "rms_displacement_by_axis_at_298_K_Å": {"Dy": {"a": 0.072, "b": 0.069, "c": 0.065}, "Ta": {"a": 0.064, "b": 0.054, "c": 0.055}, "O": {"a": 0.1, "b": 0.084, "c": 0.079}}}, "structure": {"cell": {"a": 7.511, "b": 10.474, "c": 7.414}, "sites": [["Dy", "4a", 0.0349, 0, 0], ["Dy", "8c", 0.2322, 0.2681, 0.7589], ["Ta", "4a", 0.5019, 0, 0], ["O", "4b", 0, 0.1292, 0.25], ["O", "4b", 0, 0.5685, 0.25], ["O", "4b", 0, 0.861, 0.25], ["O", "8c", 0.1791, 0.3714, 0.0441], ["O", "8c", 0.2054, 0.3773, 0.4759]], "relaxed_in": "r²SCAN", "starting_structure": "a calculated one from the Materials Project"}, "ground_state": {"method": "r²SCAN", "program": "our DFT code", "energy_above_hull_meV_per_atom": 0, "magnetic_order_without_4f_moments": "none"}, "notes_on_the_results": {"notes": ["The zone's boundary is listed only where a wave doubles the cell. The softest mode there has 64% of its kinetic energy on Dy and 36% on O. O moves furthest."]}, "run_times": {"this_property": ["Our DFT code, r²SCAN single point (22 atoms, 4×4×4 k-mesh): 33 s on 4 vCPUs (AMD EPYC).", "Our DFT code, r²SCAN single point, 157 runs: from 9 s (22 atoms, 4×4×4 k-mesh) to 46 s (44 atoms, 32 k-points) on 16 vCPUs, summing to 78 min.", "Our DFT code, r²SCAN DFPT permittivity and Born charges with their ground state (22 atoms, 36 k-points, 144-point k-mesh for the field's response in a reduced basis): 6.7 min on 4 vCPUs (Intel Xeon 6975P-C).", "phonopy, phonon spectrum and thermal properties from given force constants (22 atoms): 5 s on 4 vCPUs (AMD EPYC).", "phonopy, phonon density of states from given force constants (22 atoms): 3 s on 4 vCPUs (AMD EPYC).", "phonopy, phonon dispersion from given force constants (22 atoms): 2 s on 4 vCPUs (AMD EPYC).", "Together these used 21 vCPU-hours."]}}